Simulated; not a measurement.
{"series": "recombinative desorption, as the site changes (reaction: Cl* + H* → HCl(g); crystal: Si; face: (001)-2×1 in a cell of four dimers; cover of the other sites: none)", "what_changes": "the site", "about": "These values are gathered from the members' own records, and the series may have further members that aren't given here. A pair of members is compared in the methods that have both. The methods disagree on it if two put it in opposite orders, each by more than any stated margin, and it's otherwise too close to tell if one is within that margin. Signs are counted likewise. A percentage is null where the mean size is within the margin. Agreement between methods doesn't show that they're right.", "quantities": [{"quantity": "the largest rise on the whole way from the reactants to the products, any desorption included, in eV", "methods_and_checks": ["Plane-wave PAW DFT on slabs in the DFT code, with no zero-point terms. A learned potential proposed the structures, r²SCAN+rVV10 converged them, and any other method is a single point on those. This sort of step missed our check against measurements. Against 6 measured barriers to the desorption of H₂ from Si, Ge and diamond, and of HCl and HBr from Ge, with zero-point terms added and the lowest of our mechanisms for each, r²SCAN+rVV10 was off by 0.33 eV on average (15% of their mean size), and too high in 4. On the same structures the error was 0.34 eV (15%) in HSE06-D3(BJ), 0.43 eV (19%) in rev-vdW-DF2, 0.49 eV (21%) in RPBE. Of 8 differences over 0.3 eV between those cases, r²SCAN+rVV10 had the right sign in 8, and was off by 0.63 eV (39%) on average. Most of the references rest on desorption peaks with an assumed prefactor, and are uncertain by about 15%. The largest misses, on diamond, are each for one mechanism. RPBE has no dispersion term, so can put a state that dispersion binds, as it does a large adsorbed molecule, far too high. The methods' agreement is therefore also counted without it."], "members": [{"member": "at neighbouring atoms of two dimers in one row (Si–Cl and Si–H)", "note": "No saddle was found.", "r²SCAN+rVV10": 2.8, "HSE06-D3(BJ)": 2.67, "rev-vdW-DF2": 2.35, "RPBE": 2.04}, {"member": "at the two atoms of one dimer (Si–Cl and Si–H)", "note": "No saddle was found.", "r²SCAN+rVV10": 2.93, "HSE06-D3(BJ)": 2.85, "rev-vdW-DF2": 2.66, "RPBE": 2.32}], "agreement": {"margin": 0.03, "all methods but RPBE": {"on_each_member's_sign": {"agree": 2, "disagree": 0}, "on_each_pair's_order": {"agree": 1, "disagree": 0}}, "all methods": {"on_each_member's_sign": {"agree": 2, "disagree": 0}, "on_each_pair's_order": {"agree": 1, "disagree": 0}}, "HSE06-D3(BJ) against r²SCAN+rVV10": {"on_each_member's_sign": {"agree": 2, "disagree": 0}, "on_each_pair's_order": {"agree": 1, "disagree": 0}, "mean_difference": -0.105, "mean_absolute_difference_as_percent_of_the_mean_size": 3.7, "mean_absolute_difference_in_changes_between_members_as_percent_of_their_mean_size": 38.5}, "rev-vdW-DF2 against r²SCAN+rVV10": {"on_each_member's_sign": {"agree": 2, "disagree": 0}, "on_each_pair's_order": {"agree": 1, "disagree": 0}, "mean_difference": -0.36, "mean_absolute_difference_as_percent_of_the_mean_size": 12.6, "mean_absolute_difference_in_changes_between_members_as_percent_of_their_mean_size": 138.5}, "RPBE against r²SCAN+rVV10": {"on_each_member's_sign": {"agree": 2, "disagree": 0}, "on_each_pair's_order": {"agree": 1, "disagree": 0}, "mean_difference": -0.685, "mean_absolute_difference_as_percent_of_the_mean_size": 23.9, "mean_absolute_difference_in_changes_between_members_as_percent_of_their_mean_size": 115.4}}}, {"quantity": "the reaction energy, in eV", "methods_and_checks": ["Plane-wave PAW DFT on slabs in the DFT code, with no zero-point terms. A learned potential proposed the structures, r²SCAN+rVV10 converged them, and any other method is a single point on those. This sort of step missed our check against measurements. Against 6 measured barriers to the desorption of H₂ from Si, Ge and diamond, and of HCl and HBr from Ge, with zero-point terms added and the lowest of our mechanisms for each, r²SCAN+rVV10 was off by 0.33 eV on average (15% of their mean size), and too high in 4. On the same structures the error was 0.34 eV (15%) in HSE06-D3(BJ), 0.43 eV (19%) in rev-vdW-DF2, 0.49 eV (21%) in RPBE. Of 8 differences over 0.3 eV between those cases, r²SCAN+rVV10 had the right sign in 8, and was off by 0.63 eV (39%) on average. Most of the references rest on desorption peaks with an assumed prefactor, and are uncertain by about 15%. The largest misses, on diamond, are each for one mechanism. RPBE has no dispersion term, so can put a state that dispersion binds, as it does a large adsorbed molecule, far too high. The methods' agreement is therefore also counted without it."], "members": [{"member": "at neighbouring atoms of two dimers in one row (Si–Cl and Si–H)", "r²SCAN+rVV10": 2.8, "HSE06-D3(BJ)": 2.67, "rev-vdW-DF2": 2.35, "RPBE": 2.04}, {"member": "at the two atoms of one dimer (Si–Cl and Si–H)", "r²SCAN+rVV10": 2.93, "HSE06-D3(BJ)": 2.85, "rev-vdW-DF2": 2.66, "RPBE": 2.32}], "agreement": {"margin": 0.03, "all methods but RPBE": {"on_each_member's_sign": {"agree": 2, "disagree": 0}, "on_each_pair's_order": {"agree": 1, "disagree": 0}}, "all methods": {"on_each_member's_sign": {"agree": 2, "disagree": 0}, "on_each_pair's_order": {"agree": 1, "disagree": 0}}, "HSE06-D3(BJ) against r²SCAN+rVV10": {"on_each_member's_sign": {"agree": 2, "disagree": 0}, "on_each_pair's_order": {"agree": 1, "disagree": 0}, "mean_difference": -0.105, "mean_absolute_difference_as_percent_of_the_mean_size": 3.7, "mean_absolute_difference_in_changes_between_members_as_percent_of_their_mean_size": 38.5}, "rev-vdW-DF2 against r²SCAN+rVV10": {"on_each_member's_sign": {"agree": 2, "disagree": 0}, "on_each_pair's_order": {"agree": 1, "disagree": 0}, "mean_difference": -0.36, "mean_absolute_difference_as_percent_of_the_mean_size": 12.6, "mean_absolute_difference_in_changes_between_members_as_percent_of_their_mean_size": 138.5}, "RPBE against r²SCAN+rVV10": {"on_each_member's_sign": {"agree": 2, "disagree": 0}, "on_each_pair's_order": {"agree": 1, "disagree": 0}, "mean_difference": -0.685, "mean_absolute_difference_as_percent_of_the_mean_size": 23.9, "mean_absolute_difference_in_changes_between_members_as_percent_of_their_mean_size": 115.4}}}]}